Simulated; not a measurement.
{"material": "amorphous Zr₀.₉Ti₀.₁O₂ on GaN", "family": "amorphous insulators on GaN and silicon carbide", "design": {"channel": "GaN", "host": "Zr", "guest": "Ti", "share": 0.1, "nitrogen": 0}, "what": "one periodic stack of amorphous Zr₀.₉Ti₀.₁O₂ and GaN(0001), with two interfaces", "formula": "Ga120Ti4Zr31H18N120O79", "method": "Quenched from the melt with the learned potential PET-MAD, and partly relaxed in r²SCAN with the channel's inner planes held. The barriers use this stack's line-up, HSE06 edges for the channel, and dielectric-dependent PBE0 edges for the vibrating glass. The channel is two mirrored halves, whose backs are capped with hydrogen and face each other across a gap.", "check_against_measurements": {"summary": "Barriers for holes were compared with 18 photoemission values from three groups, mostly of simple oxides on GaN. A change of insulator within one group's values was 0.63 eV off, against 1.03 eV for predicting no change, but among the metal oxides alone it was hardly better than predicting no change. Barriers for electrons failed the same check (1.6 eV off, no better than no change), and oxynitrides, the interface's own dipole and the other properties are unchecked.", "properties": {"barrier for holes": {"bar": "missed, with an error in a change of 0.63 eV, where 0.5 was allowed and predicting no change gives 1.03", "least_change_taken_as_resolved": "0.65 eV"}}, "failed": {"barrier for electrons": "an error in a change of 1.63 eV, against a bar of 0.50 and 1.60 for predicting no change"}}, "known_limit": "Against 12 measured cases on GaN and SiC, ten of this method's conduction edges were within about 0.8 eV, as often high as low. MgO's was about 3 eV too low, and that of an oxide of Al and Ti 1.5 eV too high. So a change in the barrier for electrons between insulators was no better than predicting none.", "caveats": ["By our own rule, a cell is partly crystallised if its cations' strongest Bragg peak is over half a perfect crystal's. Glassy ones have 0.15 to 0.4 of it, and some lie between.", "The hybrid's gaps of these glasses can miss those of real films by about 2 eV either way. Silica's is 9.9 eV against a measured 8.9 (Afanas'ev and Stesmans, 2000), and MgO's barriers on GaN are 2.3 eV for holes and 0.1 for electrons, against a measured 1.2 and 2.8 (Supardan and colleagues, 2019)."], "against_photoemission": "This very pair wasn't compared. In the check's ZrO₂ on GaN, the insulator's conduction edge over the channel's valence edge is 0.32 eV below one group's measured value, and the barrier for holes is 0.75 eV above one group's measured value. This design may miss by another amount.", "quench_ps": 13.8, "partly_crystallised": false, "strongest_bragg_peak_of_the_cations": 0.347, "barriers_ev": {"electrons": 1.063, "holes": 1.31}, "r2scan_gap_at_one_k_point_ev": 2.289, "largest_force_left_ev_angstrom": 0.076, "structure_from_learned_potential": {"lattice_angstrom": [[9.567, 5.524, 0.0], [-9.567, 5.524, 0.0], [0.0, 0.0, 45.479]], "sites_fractional": [["Ga", 0.0023, 0.5009, 0.6145], ["Ga", 0.1677, 0.8308, 0.6173], ["Ga", 0.9987, 0.9983, 0.6128], ["Ga", 0.1675, 0.3354, 0.6164], ["Ga", 0.3362, 0.6689, 0.6147], ["Ga", 0.3311, 0.1644, 0.6185], ["Ga", 0.4999, 0.5024, 0.6187], ["Ga", 0.6687, 0.835, 0.6174], ["Ga", 0.501, 1.0, 0.6166], ["Ga", 0.6702, 0.3344, 0.6175], ["Ga", 0.8331, 0.6667, 0.6171], ["Ga", 0.8322, 0.1673, 0.6157], ["N", 0.1674, 0.6677, 0.6014], ["N", 0.3323, 0.9991, 0.6034], ["N", 0.168, 0.1682, 0.6025], ["N", 0.3355, 0.501, 0.6025], ["N", 0.5045, 0.8357, 0.6025], ["N", 0.4997, 0.3328, 0.6053], ["N", 0.6674, 0.6675, 0.6031], ["N", 0.8321, 0.0007, 0.6017], ["N", 0.6669, 0.1688, 0.602], ["N", 0.8339, 0.501, 0.6026], ["N", 0.0009, 0.8296, 0.6023], ["N", 0.9997, 0.3331, 0.6024], ["Ga", 0.1668, 0.6674, 0.5592], ["Ga", 0.333, 0.9999, 0.5603], ["Ga", 0.1678, 0.1675, 0.5597], ["Ga", 0.3342, 0.5002, 0.5598], ["Ga", 0.5013, 0.8341, 0.5598], ["Ga", 0.4999, 0.3333, 0.561], ["Ga", 0.6666, 0.6668, 0.5603], ["Ga", 0.8322, 0.9997, 0.5593], ["Ga", 0.6667, 0.1672, 0.5597], ["Ga", 0.833, 0.5001, 0.5598], ["Ga", 0.0001, 0.8316, 0.5596], ["Ga", 1.0, 0.333, 0.5595], ["N", 0.0, 0.5, 0.5458], ["N", 0.1667, 0.8333, 0.5458], ["N", 0.0, 0.0, 0.5458], ["N", 0.1667, 0.3333, 0.5458], ["N", 0.3333, 0.6667, 0.5458], ["N", 0.3333, 0.1667, 0.5458], ["N", 0.5, 0.5, 0.5458], ["N", 0.6667, 0.8333, 0.5458], ["N", 0.5, 0.0, 0.5458], ["N", 0.6667, 0.3333, 0.5458], ["N", 0.8333, 0.6667, 0.5458], ["N", 0.8333, 0.1667, 0.5458], ["Ga", 0.0, 0.5, 0.5027], ["Ga", 0.1667, 0.8333, 0.5027], ["Ga", 0.0, 0.0, 0.5027], ["Ga", 0.1667, 0.3333, 0.5027], ["Ga", 0.3333, 0.6667, 0.5027], ["Ga", 0.3333, 0.1667, 0.5027], ["Ga", 0.5, 0.5, 0.5027], ["Ga", 0.6667, 0.8333, 0.5027], ["Ga", 0.5, 0.0, 0.5027], ["Ga", 0.6667, 0.3333, 0.5027], ["Ga", 0.8333, 0.6667, 0.5027], ["Ga", 0.8333, 0.1667, 0.5027], ["N", 0.1667, 0.6667, 0.4886], ["N", 0.3333, 1.0, 0.4886], ["N", 0.1667, 0.1667, 0.4886], ["N", 0.3333, 0.5, 0.4886], ["N", 0.5, 0.8333, 0.4886], ["N", 0.5, 0.3333, 0.4886], ["N", 0.6667, 0.6667, 0.4886], ["N", 0.8333, 1.0, 0.4886], ["N", 0.6667, 0.1667, 0.4886], ["N", 0.8333, 0.5, 0.4886], ["N", 0.0, 0.8333, 0.4886], ["N", 1.0, 0.3333, 0.4886], ["Ga", 0.1667, 0.6667, 0.4456], ["Ga", 0.3333, 1.0, 0.4456], ["Ga", 0.1667, 0.1667, 0.4456], ["Ga", 0.3333, 0.5, 0.4456], ["Ga", 0.5, 0.8333, 0.4456], ["Ga", 0.5, 0.3333, 0.4456], ["Ga", 0.6667, 0.6667, 0.4456], ["Ga", 0.8333, 1.0, 0.4456], ["Ga", 0.6667, 0.1667, 0.4456], ["Ga", 0.8333, 0.5, 0.4456], ["Ga", 0.0, 0.8333, 0.4456], ["Ga", 1.0, 0.3333, 0.4456], ["N", 0.0, 0.5, 0.4315], ["N", 0.1667, 0.8333, 0.4315], ["N", 0.0, 0.0, 0.4315], ["N", 0.1667, 0.3333, 0.4315], ["N", 0.3333, 0.6667, 0.4315], ["N", 0.3333, 0.1667, 0.4315], ["N", 0.5, 0.5, 0.4315], ["N", 0.6667, 0.8333, 0.4315], ["N", 0.5, 0.0, 0.4315], ["N", 0.6667, 0.3333, 0.4315], ["N", 0.8333, 0.6667, 0.4315], ["N", 0.8333, 0.1667, 0.4315], ["Ga", 0.0, 0.5, 0.3885], ["Ga", 0.1667, 0.8333, 0.3885], ["Ga", 0.0, 0.0, 0.3885], ["Ga", 0.1667, 0.3333, 0.3885], ["Ga", 0.3333, 0.6667, 0.3885], ["Ga", 0.3333, 0.1667, 0.3885], ["Ga", 0.5, 0.5, 0.3885], ["Ga", 0.6667, 0.8333, 0.3885], ["Ga", 0.5, 0.0, 0.3885], ["Ga", 0.6667, 0.3333, 0.3885], ["Ga", 0.8333, 0.6667, 0.3885], ["Ga", 0.8333, 0.1667, 0.3885], ["N", 0.1667, 0.6667, 0.3744], ["N", 0.3333, 1.0, 0.3744], ["N", 0.1667, 0.1667, 0.3744], ["N", 0.3333, 0.5, 0.3744], ["N", 0.5, 0.8333, 0.3744], ["N", 0.5, 0.3333, 0.3744], ["N", 0.6667, 0.6667, 0.3744], ["N", 0.8333, 1.0, 0.3744], ["N", 0.6667, 0.1667, 0.3744], ["N", 0.8333, 0.5, 0.3744], ["N", 0.0, 0.8333, 0.3744], ["N", 1.0, 0.3333, 0.3744], ["H", 0.3333, 1.0, 0.352], ["H", 0.1667, 0.1667, 0.352], ["H", 0.3333, 0.5, 0.352], ["H", 0.5, 0.8333, 0.352], ["H", 0.6667, 0.6667, 0.352], ["H", 0.6667, 0.1667, 0.352], ["H", 0.8333, 0.5, 0.352], ["H", 0.0, 0.8333, 0.352], ["H", 1.0, 0.3333, 0.352], ["Ga", 0.9981, 0.4991, 0.9986], ["Ga", 0.1613, 0.8288, 0.9999], ["Ga", 0.001, 0.9974, 0.9977], ["Ga", 0.1687, 0.3276, 0.9994], ["Ga", 0.327, 0.6551, 0.0036], ["Ga", 0.3346, 0.1638, 0.0002], ["Ga", 0.499, 0.5053, 0.0001], ["Ga", 0.6646, 0.8346, 0.9996], ["Ga", 0.4924, 0.9907, 0.9992], ["Ga", 0.6664, 0.332, 0.0061], ["Ga", 0.8262, 0.6673, 0.9982], ["Ga", 0.8384, 0.1687, 0.9951], ["N", 0.1612, 0.6637, 0.0149], ["N", 0.3296, 0.9955, 0.0143], ["N", 0.1658, 0.1607, 0.0141], ["N", 0.3301, 0.4912, 0.0161], ["N", 0.4961, 0.8277, 0.0148], ["N", 0.5002, 0.3355, 0.0136], ["N", 0.6657, 0.6688, 0.0147], ["N", 0.8359, 0.0029, 0.012], ["N", 0.665, 0.1617, 0.0117], ["N", 0.8306, 0.5022, 0.0139], ["N", 0.9952, 0.8297, 0.0133], ["N", 0.002, 0.3329, 0.0127], ["Ga", 0.1654, 0.6664, 0.0573], ["Ga", 0.3325, 0.999, 0.0569], ["Ga", 0.1659, 0.1656, 0.0567], ["Ga", 0.3326, 0.4981, 0.0579], ["Ga", 0.5001, 0.8325, 0.0572], ["Ga", 0.4986, 0.3339, 0.0574], ["Ga", 0.667, 0.6673, 0.0569], ["Ga", 0.8346, 0.001, 0.0557], ["Ga", 0.6671, 0.1641, 0.0567], ["Ga", 0.8349, 0.5025, 0.0573], ["Ga", 0.9994, 0.8333, 0.0564], ["Ga", 0.0006, 0.3332, 0.0559], ["N", 0.0, 0.5, 0.0712], ["N", 0.1667, 0.8333, 0.0712], ["N", 0.0, 0.0, 0.0712], ["N", 0.1667, 0.3333, 0.0712], ["N", 0.3333, 0.6667, 0.0712], ["N", 0.3333, 0.1667, 0.0712], ["N", 0.5, 0.5, 0.0712], ["N", 0.6667, 0.8333, 0.0712], ["N", 0.5, 0.0, 0.0712], ["N", 0.6667, 0.3333, 0.0712], ["N", 0.8333, 0.6667, 0.0712], ["N", 0.8333, 0.1667, 0.0712], ["Ga", 0.0, 0.5, 0.1142], ["Ga", 0.1667, 0.8333, 0.1142], ["Ga", 0.0, 0.0, 0.1142], ["Ga", 0.1667, 0.3333, 0.1142], ["Ga", 0.3333, 0.6667, 0.1142], ["Ga", 0.3333, 0.1667, 0.1142], ["Ga", 0.5, 0.5, 0.1142], ["Ga", 0.6667, 0.8333, 0.1142], ["Ga", 0.5, 0.0, 0.1142], ["Ga", 0.6667, 0.3333, 0.1142], ["Ga", 0.8333, 0.6667, 0.1142], ["Ga", 0.8333, 0.1667, 0.1142], ["N", 0.1667, 0.6667, 0.1283], ["N", 0.3333, 1.0, 0.1283], ["N", 0.1667, 0.1667, 0.1283], ["N", 0.3333, 0.5, 0.1283], ["N", 0.5, 0.8333, 0.1283], ["N", 0.5, 0.3333, 0.1283], ["N", 0.6667, 0.6667, 0.1283], ["N", 0.8333, 1.0, 0.1283], ["N", 0.6667, 0.1667, 0.1283], ["N", 0.8333, 0.5, 0.1283], ["N", 0.0, 0.8333, 0.1283], ["N", 1.0, 0.3333, 0.1283], ["Ga", 0.1667, 0.6667, 0.1713], ["Ga", 0.3333, 1.0, 0.1713], ["Ga", 0.1667, 0.1667, 0.1713], ["Ga", 0.3333, 0.5, 0.1713], ["Ga", 0.5, 0.8333, 0.1713], ["Ga", 0.5, 0.3333, 0.1713], ["Ga", 0.6667, 0.6667, 0.1713], ["Ga", 0.8333, 1.0, 0.1713], ["Ga", 0.6667, 0.1667, 0.1713], ["Ga", 0.8333, 0.5, 0.1713], ["Ga", 0.0, 0.8333, 0.1713], ["Ga", 1.0, 0.3333, 0.1713], ["N", 0.0, 0.5, 0.1854], ["N", 0.1667, 0.8333, 0.1854], ["N", 0.0, 0.0, 0.1854], ["N", 0.1667, 0.3333, 0.1854], ["N", 0.3333, 0.6667, 0.1854], ["N", 0.3333, 0.1667, 0.1854], ["N", 0.5, 0.5, 0.1854], ["N", 0.6667, 0.8333, 0.1854], ["N", 0.5, 0.0, 0.1854], ["N", 0.6667, 0.3333, 0.1854], ["N", 0.8333, 0.6667, 0.1854], ["N", 0.8333, 0.1667, 0.1854], ["Ga", 0.0, 0.5, 0.2284], ["Ga", 0.1667, 0.8333, 0.2284], ["Ga", 0.0, 0.0, 0.2284], ["Ga", 0.1667, 0.3333, 0.2284], ["Ga", 0.3333, 0.6667, 0.2284], ["Ga", 0.3333, 0.1667, 0.2284], ["Ga", 0.5, 0.5, 0.2284], ["Ga", 0.6667, 0.8333, 0.2284], ["Ga", 0.5, 0.0, 0.2284], ["Ga", 0.6667, 0.3333, 0.2284], ["Ga", 0.8333, 0.6667, 0.2284], ["Ga", 0.8333, 0.1667, 0.2284], ["N", 0.1667, 0.6667, 0.2425], ["N", 0.3333, 1.0, 0.2425], ["N", 0.1667, 0.1667, 0.2425], ["N", 0.3333, 0.5, 0.2425], ["N", 0.5, 0.8333, 0.2425], ["N", 0.5, 0.3333, 0.2425], ["N", 0.6667, 0.6667, 0.2425], ["N", 0.8333, 1.0, 0.2425], ["N", 0.6667, 0.1667, 0.2425], ["N", 0.8333, 0.5, 0.2425], ["N", 0.0, 0.8333, 0.2425], ["N", 1.0, 0.3333, 0.2425], ["H", 0.3333, 1.0, 0.2649], ["H", 0.1667, 0.1667, 0.2649], ["H", 0.3333, 0.5, 0.2649], ["H", 0.5, 0.8333, 0.2649], ["H", 0.6667, 0.6667, 0.2649], ["H", 0.6667, 0.1667, 0.2649], ["H", 0.8333, 0.5, 0.2649], ["H", 0.0, 0.8333, 0.2649], ["H", 1.0, 0.3333, 0.2649], ["O", 0.9358, 0.7615, 0.854], ["Zr", 0.6363, 0.7031, 0.9325], ["O", 0.9142, 0.2446, 0.7862], ["O", 0.3319, 0.5258, 0.8628], ["Zr", 0.985, 0.7991, 0.9306], ["O", 0.8612, 0.1977, 0.9556], ["O", 0.2739, 0.6038, 0.9648], ["Zr", 0.7533, 0.1577, 0.8666], ["O", 0.7845, 0.3497, 0.7148], ["O", 0.2948, 0.1368, 0.6589], ["O", 0.7948, 0.0304, 0.8379], ["O", 0.7431, 0.5661, 0.7132], ["Ti", 0.0833, 0.2193, 0.8696], ["O", 0.1416, 0.7966, 0.9588], ["Zr", 0.4123, 0.7293, 0.8727], ["O", 0.0387, 0.3415, 0.7278], ["O", 0.1561, 0.823, 0.6597], ["Zr", 0.3492, 0.9987, 0.8791], ["O", 0.2013, 0.3071, 0.9597], ["O", 0.0183, 0.5251, 0.6557], ["O", 0.6165, 0.8175, 0.8766], ["O", 0.0701, 0.9868, 0.7983], ["Zr", 0.3824, 0.1824, 0.7307], ["Zr", 0.9361, 0.3589, 0.9286], ["O", 0.4107, 0.6785, 0.8174], ["O", 0.5331, 0.3585, 0.752], ["O", 0.9261, 0.175, 0.8908], ["Zr", 0.1444, 0.5617, 0.7443], ["O", 0.8352, 0.8556, 0.7066], ["O", 0.0617, 0.131, 0.6977], ["O", 0.3228, 0.6985, 0.6536], ["Zr", 0.3067, 0.4769, 0.9322], ["O", 0.9375, 0.7627, 0.7551], ["O", 0.5023, 0.2577, 0.8153], ["O", 0.5551, 0.0546, 0.875], ["O", 0.3149, 0.089, 0.7707], ["Zr", 0.461, 0.507, 0.7508], ["O", 0.1326, 0.4635, 0.9154], ["O", 0.5757, 0.6762, 0.7244], ["O", 0.193, 0.9879, 0.7212], ["O", 0.9394, 0.4707, 0.761], ["Ti", 0.5948, 0.1718, 0.8023], ["O", 0.1614, 0.9646, 0.9072], ["O", 0.9635, 0.6346, 0.908], ["O", 0.4912, 0.9868, 0.7984], ["O", 0.6845, 0.2486, 0.7674], ["O", 0.1711, 0.3525, 0.6559], ["Zr", 0.8014, 0.8597, 0.8608], ["Zr", 0.2118, 0.1349, 0.9343], ["O", 0.9808, 0.9712, 0.6529], ["Zr", 0.8587, 0.5168, 0.6848], ["O", 0.4514, 0.9405, 0.9608], ["Zr", 0.9538, 0.103, 0.8052], ["Zr", 0.8453, 0.2374, 0.7438], ["O", 0.233, 0.5628, 0.7033], ["O", 0.8198, 0.7956, 0.9045], ["O", 0.8103, 0.6901, 0.9577], ["O", 0.806, 0.343, 0.8919], ["Zr", 0.6541, 0.162, 0.6821], ["O", 0.9477, 0.4814, 0.9602], ["Zr", 0.292, 0.1843, 0.8086], ["Ti", 0.1768, 0.657, 0.6757], ["O", 0.7102, 0.3429, 0.6581], ["Zr", 0.2662, 0.4624, 0.819], ["O", 0.6636, 0.8451, 0.9596], ["Zr", 0.1379, 0.8822, 0.7626], ["Zr", 0.6623, 0.6688, 0.6832], ["O", 0.1655, 0.2548, 0.7942], ["Zr", 0.4345, 0.3676, 0.8777], ["Zr", 0.7829, 0.8032, 0.7485], ["O", 0.4292, 0.6927, 0.9186], ["O", 0.8169, 0.6462, 0.6583], ["O", 0.7831, 0.4943, 0.7993], ["O", 0.3452, 0.3461, 0.7186], ["O", 0.9724, 0.5268, 0.8457], ["O", 0.0506, 0.3087, 0.839], ["O", 0.8409, 0.9807, 0.7698], ["O", 0.8229, 0.153, 0.6565], ["O", 0.7475, 0.2525, 0.8288], ["Zr", 0.7469, 0.469, 0.7527], ["O", 0.0374, 0.9918, 0.957], ["O", 0.1327, 0.7974, 0.8059], ["Zr", 0.3254, 0.7874, 0.8048], ["O", 0.6408, 0.4808, 0.8588], ["O", 0.3093, 0.8208, 0.8997], ["O", 0.5213, 0.0256, 0.6559], ["O", 0.2383, 0.7699, 0.7583], ["Zr", 0.1388, 0.9869, 0.6784], ["Zr", 0.638, 0.5393, 0.8151], ["O", 0.7172, 0.7355, 0.826], ["O", 0.3594, 0.1655, 0.9603], ["O", 0.6942, 0.8415, 0.6585], ["O", 0.4923, 0.5038, 0.9089], ["O", 0.2816, 0.2901, 0.8454], ["O", 0.5143, 0.5308, 0.6586], ["O", 0.2243, 0.2802, 0.9015], ["O", 0.3304, 0.832, 0.8473], ["O", 0.0426, 0.6277, 0.7086], ["O", 0.4964, 0.5461, 0.9614], ["Ti", 0.0786, 0.8886, 0.8315], ["O", 0.7576, 0.0864, 0.712], ["Zr", 0.9342, 0.4271, 0.8077], ["Zr", 0.31, 0.7772, 0.942], ["Zr", 0.182, 0.3469, 0.6974], ["O", 0.0192, 0.0414, 0.8509], ["O", 0.5021, 0.1365, 0.7104], ["O", 0.4135, 0.1953, 0.8945], ["O", 0.1464, 0.5436, 0.7998], ["Zr", 0.8621, 0.0218, 0.6814], ["O", 0.4336, 0.4472, 0.7993], ["Zr", 0.8521, 0.5385, 0.874], ["O", 0.2573, 0.0282, 0.8417], ["O", 0.6671, 0.6106, 0.7699], ["O", 0.2999, 0.5285, 0.7592]]}, "structure_after_r2scan": {"lattice_angstrom": [[9.567, 5.524, 0.0], [-9.567, 5.524, 0.0], [0.0, 0.0, 45.479]], "sites_fractional": [["Ga", 0.0031, 0.5026, 0.6148], ["Ga", 0.1684, 0.8332, 0.6174], ["Ga", 0.9997, 0.0002, 0.6134], ["Ga", 0.1684, 0.337, 0.6167], ["Ga", 0.337, 0.6709, 0.615], ["Ga", 0.3321, 0.1666, 0.6187], ["Ga", 0.5009, 0.5043, 0.6192], ["Ga", 0.6699, 0.8368, 0.6177], ["Ga", 0.5019, 0.0019, 0.6171], ["Ga", 0.6713, 0.3362, 0.6177], ["Ga", 0.8336, 0.6684, 0.6174], ["Ga", 0.8331, 0.169, 0.6161], ["N", 0.1681, 0.6696, 0.6016], ["N", 0.3334, 0.0011, 0.6036], ["N", 0.1688, 0.1698, 0.6027], ["N", 0.3365, 0.503, 0.6028], ["N", 0.5055, 0.8377, 0.6028], ["N", 0.501, 0.3349, 0.6055], ["N", 0.6682, 0.6693, 0.6033], ["N", 0.8332, 0.0024, 0.602], ["N", 0.6679, 0.1705, 0.6023], ["N", 0.835, 0.5029, 0.6028], ["N", 0.0014, 0.8317, 0.6026], ["N", 0.0005, 0.3349, 0.6026], ["Ga", 0.1669, 0.6676, 0.5593], ["Ga", 0.3333, 0.0002, 0.5604], ["Ga", 0.1678, 0.1678, 0.5598], ["Ga", 0.3343, 0.5004, 0.56], ["Ga", 0.5015, 0.8345, 0.5599], ["Ga", 0.5001, 0.3337, 0.5611], ["Ga", 0.6667, 0.6671, 0.5604], ["Ga", 0.8324, 0.0, 0.5595], ["Ga", 0.6668, 0.1673, 0.5599], ["Ga", 0.8331, 0.5004, 0.5599], ["Ga", 0.0001, 0.832, 0.5597], ["Ga", 0.0, 0.3332, 0.5597], ["N", 0.0, 0.5, 0.5458], ["N", 0.1667, 0.8333, 0.5458], ["N", 0.0, 0.0, 0.5458], ["N", 0.1667, 0.3333, 0.5458], ["N", 0.3333, 0.6667, 0.5458], ["N", 0.3333, 0.1667, 0.5458], ["N", 0.5, 0.5, 0.5458], ["N", 0.6667, 0.8333, 0.5458], ["N", 0.5, 0.0, 0.5458], ["N", 0.6667, 0.3333, 0.5458], ["N", 0.8333, 0.6667, 0.5458], ["N", 0.8333, 0.1667, 0.5458], ["Ga", 0.0, 0.5, 0.5027], ["Ga", 0.1667, 0.8333, 0.5027], ["Ga", 0.0, 0.0, 0.5027], ["Ga", 0.1667, 0.3333, 0.5027], ["Ga", 0.3333, 0.6667, 0.5027], ["Ga", 0.3333, 0.1667, 0.5027], ["Ga", 0.5, 0.5, 0.5027], ["Ga", 0.6667, 0.8333, 0.5027], ["Ga", 0.5, 0.0, 0.5027], ["Ga", 0.6667, 0.3333, 0.5027], ["Ga", 0.8333, 0.6667, 0.5027], ["Ga", 0.8333, 0.1667, 0.5027], ["N", 0.1667, 0.6667, 0.4886], ["N", 0.3333, 1.0, 0.4886], ["N", 0.1667, 0.1667, 0.4886], ["N", 0.3333, 0.5, 0.4886], ["N", 0.5, 0.8333, 0.4886], ["N", 0.5, 0.3333, 0.4886], ["N", 0.6667, 0.6667, 0.4886], ["N", 0.8333, 1.0, 0.4886], ["N", 0.6667, 0.1667, 0.4886], ["N", 0.8333, 0.5, 0.4886], ["N", 0.0, 0.8333, 0.4886], ["N", 1.0, 0.3333, 0.4886], ["Ga", 0.1667, 0.6667, 0.4456], ["Ga", 0.3333, 1.0, 0.4456], ["Ga", 0.1667, 0.1667, 0.4456], ["Ga", 0.3333, 0.5, 0.4456], ["Ga", 0.5, 0.8333, 0.4456], ["Ga", 0.5, 0.3333, 0.4456], ["Ga", 0.6667, 0.6667, 0.4456], ["Ga", 0.8333, 1.0, 0.4456], ["Ga", 0.6667, 0.1667, 0.4456], ["Ga", 0.8333, 0.5, 0.4456], ["Ga", 0.0, 0.8333, 0.4456], ["Ga", 1.0, 0.3333, 0.4456], ["N", 0.0, 0.5, 0.4315], ["N", 0.1667, 0.8333, 0.4315], ["N", 0.0, 0.0, 0.4315], ["N", 0.1667, 0.3333, 0.4315], ["N", 0.3333, 0.6667, 0.4315], ["N", 0.3333, 0.1667, 0.4315], ["N", 0.5, 0.5, 0.4315], ["N", 0.6667, 0.8333, 0.4315], ["N", 0.5, 0.0, 0.4315], ["N", 0.6667, 0.3333, 0.4315], ["N", 0.8333, 0.6667, 0.4315], ["N", 0.8333, 0.1667, 0.4315], ["Ga", 0.0, 0.5, 0.3885], ["Ga", 0.1667, 0.8333, 0.3885], ["Ga", 0.0, 0.0, 0.3885], ["Ga", 0.1667, 0.3333, 0.3885], ["Ga", 0.3333, 0.6667, 0.3885], ["Ga", 0.3333, 0.1667, 0.3885], ["Ga", 0.5, 0.5, 0.3885], ["Ga", 0.6667, 0.8333, 0.3885], ["Ga", 0.5, 0.0, 0.3885], ["Ga", 0.6667, 0.3333, 0.3885], ["Ga", 0.8333, 0.6667, 0.3885], ["Ga", 0.8333, 0.1667, 0.3885], ["N", 0.1667, 0.6667, 0.3744], ["N", 0.3333, 1.0, 0.3744], ["N", 0.1667, 0.1667, 0.3744], ["N", 0.3333, 0.5, 0.3744], ["N", 0.5, 0.8333, 0.3744], ["N", 0.5, 0.3333, 0.3744], ["N", 0.6667, 0.6667, 0.3744], ["N", 0.8333, 1.0, 0.3744], ["N", 0.6667, 0.1667, 0.3744], ["N", 0.8333, 0.5, 0.3744], ["N", 0.0, 0.8333, 0.3744], ["N", 1.0, 0.3333, 0.3744], ["H", 0.3333, 1.0, 0.352], ["H", 0.1667, 0.1667, 0.352], ["H", 0.3333, 0.5, 0.352], ["H", 0.5, 0.8333, 0.352], ["H", 0.6667, 0.6667, 0.352], ["H", 0.6667, 0.1667, 0.352], ["H", 0.8333, 0.5, 0.352], ["H", 0.0, 0.8333, 0.352], ["H", 1.0, 0.3333, 0.352], ["Ga", 0.9981, 0.4988, 0.9991], ["Ga", 0.1612, 0.8288, 0.0006], ["Ga", 0.0016, 0.9972, 0.9981], ["Ga", 0.1697, 0.3273, 0.9996], ["Ga", 0.327, 0.6544, 0.0037], ["Ga", 0.3352, 0.1638, 0.0008], ["Ga", 0.4998, 0.507, 0.9992], ["Ga", 0.6653, 0.8343, 0.9991], ["Ga", 0.4917, 0.9896, 0.9992], ["Ga", 0.6668, 0.3324, 0.0061], ["Ga", 0.8269, 0.6665, 0.9988], ["Ga", 0.8379, 0.1685, 0.9958], ["N", 0.1618, 0.6637, 0.0151], ["N", 0.3301, 0.9952, 0.0146], ["N", 0.1662, 0.1604, 0.0143], ["N", 0.3312, 0.4912, 0.0159], ["N", 0.4967, 0.827, 0.0146], ["N", 0.5008, 0.3369, 0.0134], ["N", 0.6657, 0.6689, 0.0145], ["N", 0.8361, 0.0023, 0.0121], ["N", 0.6643, 0.1613, 0.0119], ["N", 0.8309, 0.5018, 0.0145], ["N", 0.9957, 0.8299, 0.0138], ["N", 0.0028, 0.3326, 0.0128], ["Ga", 0.1655, 0.6664, 0.0574], ["Ga", 0.3326, 0.9988, 0.0571], ["Ga", 0.1658, 0.1656, 0.0568], ["Ga", 0.3329, 0.4981, 0.0578], ["Ga", 0.5002, 0.8325, 0.0571], ["Ga", 0.4988, 0.3345, 0.0573], ["Ga", 0.6667, 0.6673, 0.0568], ["Ga", 0.8344, 0.0006, 0.0557], ["Ga", 0.6668, 0.164, 0.0567], ["Ga", 0.8348, 0.5025, 0.0575], ["Ga", 0.9993, 0.8333, 0.0566], ["Ga", 0.0008, 0.3332, 0.056], ["N", 0.0, 0.5, 0.0712], ["N", 0.1667, 0.8333, 0.0712], ["N", 0.0, 0.0, 0.0712], ["N", 0.1667, 0.3333, 0.0712], ["N", 0.3333, 0.6667, 0.0712], ["N", 0.3333, 0.1667, 0.0712], ["N", 0.5, 0.5, 0.0712], ["N", 0.6667, 0.8333, 0.0712], ["N", 0.5, 0.0, 0.0712], ["N", 0.6667, 0.3333, 0.0712], ["N", 0.8333, 0.6667, 0.0712], ["N", 0.8333, 0.1667, 0.0712], ["Ga", 0.0, 0.5, 0.1142], ["Ga", 0.1667, 0.8333, 0.1142], ["Ga", 0.0, 0.0, 0.1142], ["Ga", 0.1667, 0.3333, 0.1142], ["Ga", 0.3333, 0.6667, 0.1142], ["Ga", 0.3333, 0.1667, 0.1142], ["Ga", 0.5, 0.5, 0.1142], ["Ga", 0.6667, 0.8333, 0.1142], ["Ga", 0.5, 0.0, 0.1142], ["Ga", 0.6667, 0.3333, 0.1142], ["Ga", 0.8333, 0.6667, 0.1142], ["Ga", 0.8333, 0.1667, 0.1142], ["N", 0.1667, 0.6667, 0.1283], ["N", 0.3333, 1.0, 0.1283], ["N", 0.1667, 0.1667, 0.1283], ["N", 0.3333, 0.5, 0.1283], ["N", 0.5, 0.8333, 0.1283], ["N", 0.5, 0.3333, 0.1283], ["N", 0.6667, 0.6667, 0.1283], ["N", 0.8333, 1.0, 0.1283], ["N", 0.6667, 0.1667, 0.1283], ["N", 0.8333, 0.5, 0.1283], ["N", 0.0, 0.8333, 0.1283], ["N", 1.0, 0.3333, 0.1283], ["Ga", 0.1667, 0.6667, 0.1713], ["Ga", 0.3333, 1.0, 0.1713], ["Ga", 0.1667, 0.1667, 0.1713], ["Ga", 0.3333, 0.5, 0.1713], ["Ga", 0.5, 0.8333, 0.1713], ["Ga", 0.5, 0.3333, 0.1713], ["Ga", 0.6667, 0.6667, 0.1713], ["Ga", 0.8333, 1.0, 0.1713], ["Ga", 0.6667, 0.1667, 0.1713], ["Ga", 0.8333, 0.5, 0.1713], ["Ga", 0.0, 0.8333, 0.1713], ["Ga", 1.0, 0.3333, 0.1713], ["N", 0.0, 0.5, 0.1854], ["N", 0.1667, 0.8333, 0.1854], ["N", 0.0, 0.0, 0.1854], ["N", 0.1667, 0.3333, 0.1854], ["N", 0.3333, 0.6667, 0.1854], ["N", 0.3333, 0.1667, 0.1854], ["N", 0.5, 0.5, 0.1854], ["N", 0.6667, 0.8333, 0.1854], ["N", 0.5, 0.0, 0.1854], ["N", 0.6667, 0.3333, 0.1854], ["N", 0.8333, 0.6667, 0.1854], ["N", 0.8333, 0.1667, 0.1854], ["Ga", 0.0, 0.5, 0.2284], ["Ga", 0.1667, 0.8333, 0.2284], ["Ga", 0.0, 0.0, 0.2284], ["Ga", 0.1667, 0.3333, 0.2284], ["Ga", 0.3333, 0.6667, 0.2284], ["Ga", 0.3333, 0.1667, 0.2284], ["Ga", 0.5, 0.5, 0.2284], ["Ga", 0.6667, 0.8333, 0.2284], ["Ga", 0.5, 0.0, 0.2284], ["Ga", 0.6667, 0.3333, 0.2284], ["Ga", 0.8333, 0.6667, 0.2284], ["Ga", 0.8333, 0.1667, 0.2284], ["N", 0.1667, 0.6667, 0.2425], ["N", 0.3333, 1.0, 0.2425], ["N", 0.1667, 0.1667, 0.2425], ["N", 0.3333, 0.5, 0.2425], ["N", 0.5, 0.8333, 0.2425], ["N", 0.5, 0.3333, 0.2425], ["N", 0.6667, 0.6667, 0.2425], ["N", 0.8333, 1.0, 0.2425], ["N", 0.6667, 0.1667, 0.2425], ["N", 0.8333, 0.5, 0.2425], ["N", 0.0, 0.8333, 0.2425], ["N", 1.0, 0.3333, 0.2425], ["H", 0.3333, 1.0, 0.2649], ["H", 0.1667, 0.1667, 0.2649], ["H", 0.3333, 0.5, 0.2649], ["H", 0.5, 0.8333, 0.2649], ["H", 0.6667, 0.6667, 0.2649], ["H", 0.6667, 0.1667, 0.2649], ["H", 0.8333, 0.5, 0.2649], ["H", 0.0, 0.8333, 0.2649], ["H", 1.0, 0.3333, 0.2649], ["O", 0.9376, 0.7691, 0.8548], ["Zr", 0.6259, 0.7081, 0.9299], ["O", 0.9106, 0.2461, 0.7869], ["O", 0.296, 0.5287, 0.8657], ["Zr", 0.9793, 0.7943, 0.932], ["O", 0.8557, 0.196, 0.9562], ["O", 0.2677, 0.5984, 0.9653], ["Zr", 0.7463, 0.1578, 0.8671], ["O", 0.7871, 0.3564, 0.7152], ["O", 0.2964, 0.1401, 0.6592], ["O", 0.7878, 0.026, 0.8396], ["O", 0.7468, 0.5731, 0.7136], ["Ti", 0.0765, 0.2225, 0.8717], ["O", 0.1382, 0.7941, 0.9598], ["Zr", 0.4056, 0.7321, 0.8726], ["O", 0.0422, 0.3483, 0.7291], ["O", 0.1572, 0.8278, 0.6596], ["Zr", 0.3412, 0.9932, 0.8806], ["O", 0.2051, 0.3053, 0.9602], ["O", 0.0185, 0.5294, 0.6559], ["O", 0.6118, 0.8027, 0.8809], ["O", 0.0696, 0.9953, 0.7997], ["Zr", 0.3837, 0.1906, 0.7313], ["Zr", 0.9258, 0.3568, 0.9294], ["O", 0.4094, 0.6859, 0.8218], ["O", 0.5344, 0.3649, 0.7526], ["O", 0.9179, 0.1739, 0.8919], ["Zr", 0.1442, 0.5705, 0.7438], ["O", 0.8345, 0.8614, 0.7075], ["O", 0.0622, 0.1365, 0.6984], ["O", 0.3242, 0.7014, 0.6538], ["Zr", 0.3012, 0.4727, 0.9319], ["O", 0.9383, 0.7704, 0.7562], ["O", 0.5026, 0.2706, 0.816], ["O", 0.5494, 0.0469, 0.876], ["O", 0.3145, 0.1004, 0.7716], ["Zr", 0.4591, 0.5144, 0.7519], ["O", 0.1218, 0.452, 0.9171], ["O", 0.5776, 0.6796, 0.7249], ["O", 0.1956, 0.9957, 0.7219], ["O", 0.9401, 0.4752, 0.7616], ["Ti", 0.5892, 0.1769, 0.8023], ["O", 0.1607, 0.9604, 0.9079], ["O", 0.9621, 0.6312, 0.909], ["O", 0.4832, 0.9911, 0.7995], ["O", 0.6841, 0.252, 0.7678], ["O", 0.171, 0.3554, 0.6561], ["Zr", 0.7951, 0.8557, 0.8621], ["Zr", 0.2136, 0.1322, 0.9349], ["O", 0.9842, 0.9773, 0.6535], ["Zr", 0.859, 0.521, 0.6849], ["O", 0.4456, 0.9332, 0.9611], ["Zr", 0.95, 0.1068, 0.807], ["Zr", 0.8472, 0.2439, 0.7443], ["O", 0.2316, 0.5673, 0.7031], ["O", 0.8184, 0.7908, 0.905], ["O", 0.8129, 0.688, 0.9587], ["O", 0.7983, 0.3426, 0.892], ["Zr", 0.6538, 0.1659, 0.6827], ["O", 0.9427, 0.4807, 0.9611], ["Zr", 0.2894, 0.1932, 0.8098], ["Ti", 0.1781, 0.6625, 0.6756], ["O", 0.7105, 0.3464, 0.6585], ["Zr", 0.2617, 0.4689, 0.8222], ["O", 0.6658, 0.8454, 0.959], ["Zr", 0.1386, 0.892, 0.7635], ["Zr", 0.6635, 0.6737, 0.6837], ["O", 0.1612, 0.2614, 0.7966], ["Zr", 0.4374, 0.3562, 0.8793], ["Zr", 0.7812, 0.8067, 0.7496], ["O", 0.4207, 0.6887, 0.9192], ["O", 0.8186, 0.6508, 0.6586], ["O", 0.7808, 0.4948, 0.7994], ["O", 0.341, 0.3521, 0.7205], ["O", 0.9667, 0.528, 0.8459], ["O", 0.0413, 0.3075, 0.8403], ["O", 0.8374, 0.9797, 0.7721], ["O", 0.8242, 0.1571, 0.6568], ["O", 0.7397, 0.2499, 0.8289], ["Zr", 0.7474, 0.4738, 0.753], ["O", 0.0382, 0.9912, 0.9575], ["O", 0.1355, 0.8097, 0.8067], ["Zr", 0.3199, 0.7889, 0.8057], ["O", 0.6389, 0.475, 0.8598], ["O", 0.3031, 0.8145, 0.9001], ["O", 0.5224, 0.0283, 0.6564], ["O", 0.2339, 0.7755, 0.7594], ["Zr", 0.1413, 0.991, 0.6788], ["Zr", 0.6299, 0.5304, 0.8156], ["O", 0.7048, 0.7232, 0.8291], ["O", 0.3589, 0.1606, 0.9612], ["O", 0.6959, 0.8451, 0.6588], ["O", 0.4853, 0.4999, 0.9079], ["O", 0.2921, 0.3075, 0.8466], ["O", 0.5168, 0.5333, 0.6592], ["O", 0.2218, 0.2748, 0.9019], ["O", 0.32, 0.8359, 0.8479], ["O", 0.0442, 0.6348, 0.7086], ["O", 0.4949, 0.5491, 0.9605], ["Ti", 0.0802, 0.8982, 0.8328], ["O", 0.7592, 0.0933, 0.7124], ["Zr", 0.9315, 0.4289, 0.8082], ["Zr", 0.3017, 0.7708, 0.9427], ["Zr", 0.1811, 0.3517, 0.6978], ["O", 0.0188, 0.049, 0.8526], ["O", 0.5044, 0.1455, 0.7108], ["O", 0.4116, 0.188, 0.8985], ["O", 0.1452, 0.5481, 0.8015], ["Zr", 0.8631, 0.0264, 0.682], ["O", 0.4275, 0.4552, 0.7994], ["Zr", 0.8502, 0.5417, 0.8748], ["O", 0.2586, 0.0409, 0.8435], ["O", 0.6658, 0.6149, 0.7712], ["O", 0.3086, 0.5543, 0.7589]]}, "definitions": "The barrier for holes is the channel's valence edge less the insulator's, and that for electrons is the insulator's conduction edge less the channel's. By our own rule, the glass's valence edge passes over one filled level for every 20 anions, which in oxides usually puts it 0.2 to 0.7 eV under the highest, and with nitrogen can put it further. Its conduction edge passes over up to as many empty levels that are spread over fewer than ten atoms.", "run_times": ["r²SCAN and HSE06 on the channel's crystal (4 atoms): 11 s on 16 vCPUs (Intel Xeon).", "melt, quench and vibrations of the glass with PET-MAD, 6 runs (99 atoms): 1,673 to 2,534 s each on 4 vCPUs (AMD EPYC, Intel Xeon).", "r²SCAN relaxation of the glass in the DFT code, 6 runs (99 atoms): 88 to 442 s each on 16 vCPUs (AMD EPYC, Intel Xeon).", "levels of the glass in the DFT code, once with HSE06 and twice with dielectric-dependent PBE0, 6 runs (99 atoms): 208 to 513 s each on 16 vCPUs (AMD EPYC, Intel Xeon).", "melt and quench of the insulator on the channel with PET-MAD, 10 runs (282 atoms): 1,177 to 1,842 s each on 16 vCPUs (AMD EPYC).", "r²SCAN relaxation of the stack in the DFT code, 10 runs (372 atoms): 334 to 825 s each on 16 vCPUs (AMD EPYC, Intel Xeon)."]}